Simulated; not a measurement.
{"formula": "PbAlO(BO3)", "space_group": "Pnma", "property": "the elastic constants, and the bulk, shear and Young's moduli", "method": {"name": "small strains, starting from the crystal as relaxed in LAK", "program": "VASP 6.6.1", "run_in": "LAK", "as_run": ["VASP strained the relaxed crystal, in LAK."], "by_quantity": ["bulk modulus: LAK, Hill's mean"], "in_general": "The cell is strained slightly along each independent direction, its atoms are relaxed, and the elastic constants are read from the stresses, in the ground state's own method and magnetic order. The moduli are Hill's means for a dense polycrystal at 0 K. They say how a perfect crystal gives at first, and nothing of when it yields or breaks. Our DFT code, VASP or ABINIT gives the forces and stresses, and our own scripts fit the constants to them. Outside our DFT code they also relax the atoms, and they correct VASP's stress for its cutoff."}, "notes": ["VASP strained the relaxed crystal, in LAK."], "caution": "Some of these results are doubtful; see the notes after them.", "values": {"bulk_modulus_in_GPa": 89, "shear_modulus_in_GPa": 53, "Young's_modulus_in_GPa": 134}, "structure": {"cell": {"a": 7.014, "b": 5.785, "c": 8.151}, "sites": [["Pb", "4c", 0.0627, 0.25, 0.3614], ["Al", "4a", 0, 0, 0], ["B", "4c", 0.2705, 0.25, 0.7555], ["O", "4c", 0.1661, 0.25, 0.8992], ["O", "4c", 0.4031, 0.25, 0.3912], ["O", "8d", 0.1745, 0.5446, 0.1827]], "relaxed_in": "LAK", "starting_structure": "a measured one from the Crystallography Open Database"}, "notes_on_the_results": {"notes": ["Elastic constants in GPa (atoms relaxed under strains of about 1%, x along a and y in the plane of a and b): C₁₁ = 90.1, C₁₂ = 38.6, C₁₃ = 87.9, C₂₂ = 240, C₂₃ = 69.9, C₃₃ = 161, C₄₄ = 91.6, C₅₅ = 74.8, C₆₆ = 58.6.", "A polycrystal, by Hill's mean: bulk modulus 88.8 GPa, shear modulus 53.4 GPa, Young's modulus 134 GPa, Poisson's ratio 0.25. The crystal is so anisotropic that the mean is only a rough guide, since Reuss's and Voigt's bounds put the shear modulus between 42.2 and 64.6 GPa."]}, "run_times": {"this_calculation": ["The learned potential PET-OMat, finite-difference Hessian to precondition DFT's relaxation, 7 runs (28 atoms): 9 to 11 s each on 4 vCPUs (Intel Xeon), summing to 75 s.", "VASP, LAK relaxation in a fixed cell for the elastic constants, 7 runs (28 atoms, 60 k-points): from 11 min (4 steps) to 21 min (6 steps) on 16 vCPUs, summing to 1.7 h.", "Together these used 28 vCPU-hours."]}}